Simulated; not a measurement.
{"formula": "C17H12Cl2FeO", "space_group": "P-1", "property": "spin–orbit splittings at the band edges", "method": {"name": "r²SCAN with spin–orbit coupling", "program": "dft", "known_error": "In our tests on 11 semiconductors with no atom heavier than tellurium, r²SCAN's split-off energies were typically 5% under the measured ones (in Carrier and Wei, arXiv:cond-mat/0403409), while its gaps are usually too narrow, and its spin splittings have had only one test against measurement (Sakano et al., arXiv:1205.3005)."}, "notes": ["The bands, and so the gap, were made self-consistent with spin–orbit coupling, with no atom moved.", "The crystal has an inversion, which with time reversal keeps every level twofold, so no band's spins are split.", "Coordinates of k are in the reciprocal axes of the conventional cell."], "caution": "The crystal's structure or ground state is in some doubt; see the notes after the results.", "values": {"r²SCAN_gap_without_the_coupling_eV": 1.95, "r²SCAN_gap_with_the_coupling_eV": 1.93, "valence_top_at": "near k = (0, 0.42, 0.33)", "conduction_bottom_at": "Γ", "valence_spin_splitting_meV": 0, "valence_spin_splitting_coefficient_α_eV_Å": 0, "conduction_spin_splitting_meV": 0, "conduction_spin_splitting_coefficient_α_eV_Å": 0}, "structure": {"cell": {"a": 6.148, "b": 9.883, "c": 11.734, "alpha": 77.21, "beta": 76.58, "gamma": 78.95}, "sites": [["Fe", "2i", 0.1651, 0.2712, 0.2287], ["H", "2i", 0.0144, 0.4362, 0.4065], ["H", "2i", 0.0058, 0.1311, 0.8112], ["H", "2i", 0.0529, 0.8862, 0.5601], ["H", "2i", 0.1642, 0.4893, 0.7921], ["H", "2i", 0.176, 0.4731, 0.0197], ["H", "2i", 0.2533, 0.8185, 0.751], ["H", "2i", 0.2961, 0.6809, 0.2029], ["H", "2i", 0.394, 0.0397, 0.3619], ["H", "2i", 0.4592, 0.3527, 0.3421], ["H", "2i", 0.4733, 0.0644, 0.1245], ["H", "2i", 0.4571, 0.2491, 0.9892], ["H", "2i", 0.4389, 0.6256, 0.8976], ["C", "2i", 0.0121, 0.4749, 0.2112], ["C", "2i", 0.0307, 0.1099, 0.3487], ["C", "2i", 0.0382, 0.1601, 0.025], ["C", "2i", 0.0756, 0.8528, 0.7512], ["C", "2i", 0.0953, 0.1316, 0.1436], ["C", "2i", 0.1059, 0.4351, 0.3163], ["C", "2i", 0.1587, 0.172, 0.808], ["C", "2i", 0.192, 0.4561, 0.1118], ["C", "2i", 0.2111, 0.1876, 0.9137], ["C", "2i", 0.267, 0.0707, 0.3072], ["C", "2i", 0.3005, 0.2097, 0.6999], ["C", "2i", 0.3094, 0.0852, 0.1809], ["C", "2i", 0.3429, 0.3909, 0.2819], ["C", "2i", 0.3964, 0.4037, 0.1553], ["C", "2i", 0.4109, 0.2376, 0.909], ["C", "2i", 0.4483, 0.7225, 0.1995], ["C", "2i", 0.495, 0.266, 0.6956], ["O", "2i", 0.1589, 0.8371, 0.9829], ["Cl", "2i", 0.2367, 0.188, 0.5701], ["Cl", "2i", 0.3348, 0.6791, 0.4393]], "relaxed_in": "r²SCAN+rVV10", "starting_structure": "a measured one from the Crystallography Open Database"}, "ground_state": {"method": "r²SCAN+rVV10", "program": "dft", "energy_above_hull_meV_per_atom": 263, "magnetic_order": "none"}, "notes_on_the_results": {"notes": ["Without the coupling, neither edge is a threefold level that lies clear of the other bands, so no split-off energy is given.", "The remaining notes are on the crystal's structure and ground state.", "In our tests on crystals of molecules, so narrow a gap in r²SCAN+rVV10 was typically 40 to 50% narrower than HSE06's."]}, "run_times": {"this_property": ["r²SCAN single point, 2 runs (66 atoms): 13 s (16 k-points) and 53 s (72 k-points) on 16 vCPUs (Intel Xeon).", "r²SCAN single point with band energies, 2 runs (66 atoms, 16 k-points): 36 s (bands at 14 k-points) and 47 s (bands at 88 k-points) on 16 vCPUs (Intel Xeon).", "r²SCAN+SOC single point with band energies (66 atoms, 16 k-points, with a search for the band edges over many further k-points): 60 s on 16 vCPUs (Intel Xeon).", "Together these used 56 vCPU-minutes."]}}